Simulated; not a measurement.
{"material": "monolayer SnS₂ on Ag(110)", "family": "contacts to monolayer semiconductors", "design": {"channel": "SnS2", "contact": "Ag", "face": "(110)"}, "system": "monolayer SnS₂ on Ag(110)", "channel": "SnS₂", "contact": "Ag", "contact_structure": "fcc", "contact_face": "(110)", "method": "One unstrained sheet on a slab of the contact, relaxed in r²SCAN+rVV10 by our DFT code, with 0.1 eV of Gaussian smearing, from a structure that the learned potential PET-MAD had chosen and relaxed. The Fermi level and the electrostatic potential are from r²SCAN+rVV10 single points in our DFT code. The work of separation is from r²SCAN+rVV10 single points on the whole and its two parts, in our DFT code. The free sheet's HSE06 band edges, from our DFT code, with corrections for spin–orbit coupling and the k-mesh from r²SCAN+rVV10 in VASP 6.6.1 (our patched build), are placed by the electrostatic potential at the sheet's innermost atoms. The values are the cells' weighted mean. The sheet can shift the work function even of this contact's underside, so that is taken from a single point on each bare slab, with the contact's atoms left in place, in r²SCAN+rVV10 in our DFT code. The change in the vacuum level is counted from that bare underside too, so it includes any change that the sheet makes by moving the contact's top atoms.", "check_against_measurements": {"summary": "Against published spectra of 18 monolayers on clean conductors (such as those of Bruix et al.), hole barriers were 0.20 eV off (root mean square, and 0.64 at worst), and the change from one channel to another 0.13 eV off, while three monolayer transistors' electron barriers (Xing et al. and Liu et al.) were 0.16 to 0.63 eV under the calculated ones. The change from one contact to another is much less sure: in those spectra it was 0.23 eV off, no better than predicting no change (0.20), and in devices, mostly of thicker flakes that were calculated as one sheet, it was 0.34 eV off against 0.42, a gain that rests on one laboratory's series, with only 5 of 14 large calculated changes measured at half their size or more. One more measured contact gave no result, as its relaxation didn't settle. A later comparison, with one spectrum each of MoSSe, WSSe, PtTe₂, phosphorene, arsenene and PbI₂ (such as that of Sakano et al.), was worse: their hole barriers were 0.38 eV off (0.73 for phosphorene), and a change of channel 0.41 eV, against 0.73 for predicting none. Beyond those, only the dichalcogenides of Mo and W, PtSe₂, InSe and GaSe were compared. The other properties, the metallic compounds and most of the other contacts weren't.", "properties": {"electron barrier": {"bar": "missed, with an error of 0.23 eV in a change of contact in spectra, against 0.20 for predicting no change, though it met the bar in devices and, over all the spectra, for a change of channel", "least_change_taken_as_resolved": "0.45 eV"}, "hole barrier": {"bar": "missed, with an error of 0.23 eV in a change of contact in spectra, against 0.20 for predicting no change, though it met the bar in devices and, over all the spectra, for a change of channel", "least_change_taken_as_resolved": "0.45 eV"}}, "failed": {"a barrier's change between two contacts, against spectra": "an error in a change of 0.23 eV, against a bar of 0.40 and 0.20 for predicting no change, though it beat that against devices"}}, "limits": "This is an ideal, clean and static contact to an undoped sheet, unlike a metal that is evaporated straight onto one. The free sheet's edges are moved rigidly, which leaves out the contact's screening of the gap and the mixing of their states. Barriers read from transistors can be far lower. Only pure Fe, Co and Ni have spin, and no charge density wave is looked for, though a contact's free top layer can relax into one. A thin slab's work function and the change in its vacuum level swing with its thickness, and the sheet can settle differently on each slab. Here the two slabs' changes are 0.13 eV apart (3.2% of the work function).", "caution": "Some of these results are doubtful; see the notes after them.", "definitions": "The electron barrier is the sheet's conduction edge less the Fermi level, and the hole barrier the Fermi level less its valence edge. The spacing is between the two facing planes of atoms. The work of separation parts the two without letting either relax.", "free_sheet": {"structure": "1T", "lattice_A": [3.655, 3.655], "ionisation_energy_eV": 7.399, "electron_affinity_eV": 4.935}, "values": {"electron_barrier_eV": 0.131, "hole_barrier_eV": 2.333, "work_function_of_slab_underside_eV": 4.182, "vacuum_level_change_on_adding_sheet_eV": 0.887, "rigid_work_of_separation_J_per_m2": 0.979, "spacing_between_outer_planes_A": 2.223}, "cells": [{"contact_thickness": "6 planes", "contact_strains": [0.0197, -0.0343], "area_A2": 92.56, "weight": 0.5, "values": {"electron_barrier_eV": 0.118, "hole_barrier_eV": 2.345, "work_function_of_slab_underside_eV": 4.235, "vacuum_level_change_on_adding_sheet_eV": 0.819, "rigid_work_of_separation_J_per_m2": 1.001, "spacing_between_outer_planes_A": 2.215}, "largest_force_eV_per_A": 0.024, "structure_from_learned_potential": {"cell_A": [[-1.828, 9.496, 0.0], [-9.138, -3.165, 0.0], [0.0, 0.0, 26.626]], "symbols": ["Sn", "S", "S", "Sn", "S", "S", "Sn", "S", "S", "Sn", "S", "S", "Sn", "S", "S", "Sn", "S", "S", "Sn", "S", "S", "Sn", "S", "S", "Ag", "Ag", "Ag", "Ag", "Ag", "Ag", "Ag", "Ag", "Ag", "Ag", "Ag", "Ag", "Ag", "Ag", "Ag", "Ag", "Ag", "Ag", "Ag", "Ag", "Ag", "Ag", "Ag", "Ag", "Ag", "Ag", "Ag", "Ag", "Ag", "Ag", "Ag", "Ag", "Ag", "Ag", "Ag", "Ag", "Ag", "Ag", "Ag", "Ag", "Ag", "Ag", "Ag", "Ag", "Ag", "Ag", "Ag", "Ag"], "positions_A": [[-17.128, 4.839, 18.189], [-17.145, 6.956, 19.626], [-15.311, 5.891, 16.61], [-18.97, 8.029, 18.174], [-18.96, 10.133, 19.616], [-17.163, 9.044, 16.585], [-13.485, 4.817, 18.149], [-13.491, 6.942, 19.6], [-11.645, 5.911, 16.63], [-15.32, 8.029, 18.168], [-15.317, 10.135, 19.604], [-13.498, 9.058, 16.591], [-17.14, 11.17, 18.122], [-17.126, 13.272, 19.614], [-15.292, 12.233, 16.563], [-9.819, 4.822, 18.14], [-9.823, 6.936, 19.616], [-8.001, 5.902, 16.604], [-11.651, 8.01, 18.181], [-11.673, 10.126, 19.614], [-9.83, 9.064, 16.661], [-13.488, 11.181, 18.132], [-13.474, 13.286, 19.603], [-11.652, 12.229, 16.575], [-4.568, -1.584, 14.248], [-8.466, -0.39, 14.205], [0.01, -0.014, 14.22], [-3.867, 1.168, 14.288], [-7.789, 2.408, 14.32], [-3.211, 3.927, 14.289], [-7.094, 5.172, 14.258], [-2.506, 6.688, 14.343], [-4.78, 5.922, 12.85], [-6.852, -2.367, 12.818], [-9.379, 4.342, 12.843], [-2.276, -0.815, 12.83], [-6.166, 0.42, 12.842], [-1.61, 1.972, 12.823], [-5.495, 3.172, 12.858], [-0.918, 4.751, 12.849], [-3.198, 3.957, 11.368], [-7.082, 5.144, 11.368], [-7.767, 2.374, 11.368], [-2.513, 6.727, 11.368], [-6.397, 7.914, 11.368], [-10.966, 6.331, 11.368], [-3.884, 1.187, 11.368], [-8.453, -0.396, 11.368], [-1.599, 1.978, 9.882], [-5.483, 3.166, 9.882], [-6.168, 0.396, 9.882], [-10.052, 1.583, 9.882], [-4.798, 5.935, 9.882], [-9.366, 4.353, 9.882], [-2.284, -0.791, 9.882], [-6.854, -2.374, 9.882], [0.0, 0.0, 8.373], [-3.884, 1.187, 8.373], [-4.569, -1.583, 8.373], [-8.453, -0.396, 8.373], [-3.198, 3.957, 8.373], [-7.767, 2.374, 8.373], [-2.513, 6.727, 8.373], [-7.082, 5.144, 8.373], [-9.366, 4.353, 7.0], [-2.284, -0.791, 7.0], [-4.798, 5.935, 7.0], [-6.854, -2.374, 7.0], [-1.599, 1.978, 7.0], [-6.168, 0.396, 7.0], [-10.052, 1.583, 7.0], [-5.483, 3.166, 7.0]]}, "structure_after_dft": {"cell_A": [[-1.828, 9.496, 0.0], [-9.138, -3.165, 0.0], [0.0, 0.0, 26.626]], "symbols": ["Sn", "S", "S", "Sn", "S", "S", "Sn", "S", "S", "Sn", "S", "S", "Sn", "S", "S", "Sn", "S", "S", "Sn", "S", "S", "Sn", "S", "S", "Ag", "Ag", "Ag", "Ag", "Ag", "Ag", "Ag", "Ag", "Ag", "Ag", "Ag", "Ag", "Ag", "Ag", "Ag", "Ag", "Ag", "Ag", "Ag", "Ag", "Ag", "Ag", "Ag", "Ag", "Ag", "Ag", "Ag", "Ag", "Ag", "Ag", "Ag", "Ag", "Ag", "Ag", "Ag", "Ag", "Ag", "Ag", "Ag", "Ag", "Ag", "Ag", "Ag", "Ag", "Ag", "Ag", "Ag", "Ag"], "positions_A": [[-17.124, 4.852, 18.091], [-17.148, 6.967, 19.526], [-15.314, 5.902, 16.488], [-18.964, 8.03, 18.062], [-18.956, 10.152, 19.485], [-17.153, 9.045, 16.444], [-13.485, 4.822, 18.005], [-13.494, 6.931, 19.484], [-11.632, 5.914, 16.528], [-15.319, 8.04, 18.062], [-15.311, 10.157, 19.472], [-13.481, 9.036, 16.458], [-17.136, 11.173, 17.979], [-17.108, 13.271, 19.482], [-15.293, 12.243, 16.397], [-9.812, 4.824, 18.007], [-9.81, 6.927, 19.503], [-8.008, 5.925, 16.488], [-11.646, 8.015, 18.09], [-11.682, 10.144, 19.5], [-9.821, 9.065, 16.572], [-13.481, 11.178, 17.977], [-13.473, 13.286, 19.45], [-11.641, 12.244, 16.422], [-4.568, -1.603, 14.235], [-8.454, -0.381, 14.176], [0.008, 0.006, 14.192], [-3.868, 1.169, 14.284], [-7.791, 2.404, 14.314], [-3.208, 3.935, 14.268], [-7.096, 5.153, 14.232], [-2.501, 6.708, 14.376], [-4.775, 5.926, 12.878], [-6.85, -2.367, 12.835], [-9.385, 4.34, 12.855], [-2.279, -0.816, 12.849], [-6.159, 0.421, 12.849], [-1.612, 1.971, 12.845], [-5.492, 3.169, 12.873], [-0.922, 4.756, 12.865], [-3.198, 3.957, 11.409], [-7.082, 5.144, 11.409], [-7.767, 2.374, 11.409], [-2.513, 6.727, 11.409], [-6.397, 7.914, 11.409], [-10.966, 6.331, 11.409], [-3.884, 1.187, 11.409], [-8.453, -0.396, 11.409], [-1.599, 1.978, 9.958], [-5.483, 3.166, 9.958], [-6.168, 0.396, 9.958], [-10.052, 1.583, 9.958], [-4.798, 5.935, 9.958], [-9.366, 4.353, 9.958], [-2.284, -0.791, 9.958], [-6.854, -2.374, 9.958], [0.0, 0.0, 8.482], [-3.884, 1.187, 8.482], [-4.569, -1.583, 8.482], [-8.453, -0.396, 8.482], [-3.198, 3.957, 8.482], [-7.767, 2.374, 8.482], [-2.513, 6.727, 8.482], [-7.082, 5.144, 8.482], [-9.366, 4.353, 7.122], [-2.284, -0.791, 7.122], [-4.798, 5.935, 7.122], [-6.854, -2.374, 7.122], [-1.599, 1.978, 7.122], [-6.168, 0.396, 7.122], [-10.052, 1.583, 7.122], [-5.483, 3.166, 7.122]]}}, {"contact_thickness": "7 planes", "contact_strains": [0.0197, -0.0343], "area_A2": 92.56, "weight": 0.5, "values": {"electron_barrier_eV": 0.143, "hole_barrier_eV": 2.32, "work_function_of_slab_underside_eV": 4.13, "vacuum_level_change_on_adding_sheet_eV": 0.954, "rigid_work_of_separation_J_per_m2": 0.957, "spacing_between_outer_planes_A": 2.232}, "largest_force_eV_per_A": 0.014, "structure_from_learned_potential": {"cell_A": [[-1.828, 9.496, 0.0], [-9.138, -3.165, 0.0], [0.0, 0.0, 28.091]], "symbols": ["Sn", "S", "S", "Sn", "S", "S", "Sn", "S", "S", "Sn", "S", "S", "Sn", "S", "S", "Sn", "S", "S", "Sn", "S", "S", "Sn", "S", "S", "Ag", "Ag", "Ag", "Ag", "Ag", "Ag", "Ag", "Ag", "Ag", "Ag", "Ag", "Ag", "Ag", "Ag", "Ag", "Ag", "Ag", "Ag", "Ag", "Ag", "Ag", "Ag", "Ag", "Ag", "Ag", "Ag", "Ag", "Ag", "Ag", "Ag", "Ag", "Ag", "Ag", "Ag", "Ag", "Ag", "Ag", "Ag", "Ag", "Ag", "Ag", "Ag", "Ag", "Ag", "Ag", "Ag", "Ag", "Ag", "Ag", "Ag", "Ag", "Ag", "Ag", "Ag", "Ag", "Ag"], "positions_A": [[-17.129, 4.84, 19.655], [-17.146, 6.957, 21.091], [-15.312, 5.891, 18.075], [-18.97, 8.03, 19.639], [-18.961, 10.134, 21.08], [-17.164, 9.044, 18.049], [-13.486, 4.818, 19.613], [-13.492, 6.943, 21.065], [-11.645, 5.912, 18.095], [-15.321, 8.03, 19.634], [-15.318, 10.136, 21.069], [-13.498, 9.058, 18.055], [-17.141, 11.171, 19.586], [-17.126, 13.272, 21.079], [-15.293, 12.234, 18.026], [-9.82, 4.822, 19.604], [-9.824, 6.937, 21.082], [-8.002, 5.904, 18.068], [-11.652, 8.01, 19.647], [-11.674, 10.126, 21.079], [-9.831, 9.065, 18.126], [-13.489, 11.181, 19.596], [-13.474, 13.286, 21.067], [-11.652, 12.23, 18.039], [-4.568, -1.583, 15.716], [-8.465, -0.389, 15.672], [0.011, -0.014, 15.688], [-3.867, 1.168, 15.758], [-7.79, 2.409, 15.79], [-3.211, 3.927, 15.758], [-7.095, 5.173, 15.726], [-2.505, 6.688, 15.814], [-4.78, 5.922, 14.32], [-6.852, -2.367, 14.286], [-9.378, 4.342, 14.312], [-2.276, -0.816, 14.299], [-6.166, 0.421, 14.31], [-1.61, 1.972, 14.292], [-5.495, 3.172, 14.328], [-0.918, 4.751, 14.319], [-3.198, 3.957, 12.843], [-7.082, 5.144, 12.843], [-7.767, 2.374, 12.843], [-2.513, 6.727, 12.843], [-6.397, 7.914, 12.843], [-10.966, 6.331, 12.843], [-3.884, 1.187, 12.843], [-8.453, -0.396, 12.843], [-1.599, 1.978, 11.342], [-5.483, 3.166, 11.342], [-6.168, 0.396, 11.342], [-10.052, 1.583, 11.342], [-4.798, 5.935, 11.342], [-9.366, 4.353, 11.342], [-2.284, -0.791, 11.342], [-6.854, -2.374, 11.342], [0.0, 0.0, 9.891], [-3.884, 1.187, 9.891], [-4.569, -1.583, 9.891], [-8.453, -0.396, 9.891], [-3.198, 3.957, 9.891], [-7.767, 2.374, 9.891], [-2.513, 6.727, 9.891], [-7.082, 5.144, 9.891], [-9.366, 4.353, 8.359], [-2.284, -0.791, 8.359], [-4.798, 5.935, 8.359], [-6.854, -2.374, 8.359], [-1.599, 1.978, 8.359], [-6.168, 0.396, 8.359], [-10.052, 1.583, 8.359], [-5.483, 3.166, 8.359], [-7.767, 2.374, 7.0], [-2.513, 6.727, 7.0], [-3.198, 3.957, 7.0], [-7.082, 5.144, 7.0], [-9.138, -3.166, 7.0], [-4.569, -1.583, 7.0], [-8.453, -0.396, 7.0], [-3.884, 1.187, 7.0]]}, "structure_after_dft": {"cell_A": [[-1.828, 9.496, 0.0], [-9.138, -3.165, 0.0], [0.0, 0.0, 28.091]], "symbols": ["Sn", "S", "S", "Sn", "S", "S", "Sn", "S", "S", "Sn", "S", "S", "Sn", "S", "S", "Sn", "S", "S", "Sn", "S", "S", "Sn", "S", "S", "Ag", "Ag", "Ag", "Ag", "Ag", "Ag", "Ag", "Ag", "Ag", "Ag", "Ag", "Ag", "Ag", "Ag", "Ag", "Ag", "Ag", "Ag", "Ag", "Ag", "Ag", "Ag", "Ag", "Ag", "Ag", "Ag", "Ag", "Ag", "Ag", "Ag", "Ag", "Ag", "Ag", "Ag", "Ag", "Ag", "Ag", "Ag", "Ag", "Ag", "Ag", "Ag", "Ag", "Ag", "Ag", "Ag", "Ag", "Ag", "Ag", "Ag", "Ag", "Ag", "Ag", "Ag", "Ag", "Ag"], "positions_A": [[-17.129, 4.852, 19.585], [-17.152, 6.963, 21.02], [-15.32, 5.896, 17.98], [-18.966, 8.027, 19.553], [-18.956, 10.154, 20.971], [-17.157, 9.052, 17.937], [-13.486, 4.826, 19.5], [-13.496, 6.928, 20.982], [-11.639, 5.918, 18.016], [-15.32, 8.037, 19.552], [-15.314, 10.16, 20.959], [-13.477, 9.044, 17.952], [-17.138, 11.173, 19.468], [-17.109, 13.27, 20.972], [-15.296, 12.25, 17.896], [-9.814, 4.827, 19.495], [-9.814, 6.923, 20.995], [-8.014, 5.927, 17.979], [-11.652, 8.016, 19.583], [-11.686, 10.146, 20.992], [-9.821, 9.064, 18.063], [-13.483, 11.179, 19.468], [-13.468, 13.287, 20.94], [-11.644, 12.249, 17.918], [-4.567, -1.602, 15.711], [-8.453, -0.386, 15.65], [0.011, 0.002, 15.666], [-3.869, 1.172, 15.763], [-7.786, 2.401, 15.792], [-3.207, 3.934, 15.744], [-7.097, 5.156, 15.706], [-2.497, 6.7, 15.856], [-4.773, 5.924, 14.322], [-6.849, -2.37, 14.278], [-9.385, 4.338, 14.299], [-2.279, -0.816, 14.292], [-6.158, 0.421, 14.294], [-1.613, 1.971, 14.29], [-5.492, 3.17, 14.316], [-0.918, 4.755, 14.309], [-3.198, 3.957, 12.866], [-7.082, 5.144, 12.866], [-7.767, 2.374, 12.866], [-2.513, 6.727, 12.866], [-6.397, 7.914, 12.866], [-10.966, 6.331, 12.866], [-3.884, 1.187, 12.866], [-8.453, -0.396, 12.866], [-1.599, 1.978, 11.377], [-5.483, 3.166, 11.377], [-6.168, 0.396, 11.377], [-10.052, 1.583, 11.377], [-4.798, 5.935, 11.377], [-9.366, 4.353, 11.377], [-2.284, -0.791, 11.377], [-6.854, -2.374, 11.377], [0.0, 0.0, 9.956], [-3.884, 1.187, 9.956], [-4.569, -1.583, 9.956], [-8.453, -0.396, 9.956], [-3.198, 3.957, 9.956], [-7.767, 2.374, 9.956], [-2.513, 6.727, 9.956], [-7.082, 5.144, 9.956], [-9.366, 4.353, 8.441], [-2.284, -0.791, 8.441], [-4.798, 5.935, 8.441], [-6.854, -2.374, 8.441], [-1.599, 1.978, 8.441], [-6.168, 0.396, 8.441], [-10.052, 1.583, 8.441], [-5.483, 3.166, 8.441], [-7.767, 2.374, 7.088], [-2.513, 6.727, 7.088], [-3.198, 3.957, 7.088], [-7.082, 5.144, 7.088], [-9.138, -3.166, 7.088], [-4.569, -1.583, 7.088], [-8.453, -0.396, 7.088], [-3.884, 1.187, 7.088]]}}], "notes_on_the_results": {"notes": ["in the slab's own method the sheet's conduction edge lies at −0.10 eV from the Fermi level, so with 0.1 eV of smearing electrons enter that band and hold the Fermi level there; the electron barrier uses HSE06's edge with its spin–orbit shift, which lies at +0.23 eV from that one", "some of the sheet's atoms lie about a bond's length from the contact's, so mixed states may lie in its gap"]}, "run_times": ["starting structure from the learned potential PET-MAD, 2 runs (72 to 80 atoms): 22 to 23 s each on 16 vCPUs (AMD EPYC).", "r²SCAN+rVV10 relaxation in our DFT code, 2 runs (72 to 80 atoms): 296 to 387 s each on 16 vCPUs (AMD EPYC).", "r²SCAN+rVV10 single point in our DFT code, 2 runs (72 to 80 atoms): 109 to 131 s each on 60 vCPUs (AMD EPYC).", "r²SCAN+rVV10 single points on the whole and its two parts in our DFT code, 2 runs (72 to 80 atoms): 185 to 278 s each on 16 vCPUs (AMD EPYC, Intel Xeon).", "single point in r²SCAN+rVV10, in our DFT code, 2 runs (48 to 56 atoms): 57 to 116 s each on 16 vCPUs (AMD EPYC, Intel Xeon)."]}